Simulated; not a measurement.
{"formula": "ScNi4Al", "space_group": "F-43m", "property": "orbital make-up of the electronic states", "method": {"name": "r²SCAN, with Löwdin's projections of the states", "program": "our DFT code", "known_error": "In our tests on 61 crystals, our DFT code and VASP agreed within 0.05 eV on a centre and 1 point on a share nine times in ten, but another choice of orbitals often changes a share by 10 to 60% of itself, and typically moves a centre by 0.1 eV, or by 0.3 for an early metal's d and 0.7 for a metal's p."}, "notes": ["Our DFT code projects the states on free atoms' orbitals, made orthogonal by Löwdin's method, and our own script averages over energy, so counts and shares are approximate.", "A shell's centre is the mean energy of the middle 80% of its filled states, over all its element's atoms, and its marks are the means around their 10% and 90% points. Its count includes its share of the bonds, so a formally empty shell has one too.", "Energies are from the Fermi level, and states are counted down to −12 eV, or −17 for Sc 3d and Al 3p. A shell may have gaps between its marks, so its centre is a mean and needn't be a level. Weight in a distant band can pull a mark far out, and the centre too.", "Densities of states are of both spins, and are converged to about 5%, except beside narrow peaks and in dips. Those at the Fermi level are averaged over about 0.1 eV, so beside a steep edge they take in its tail.", "The rest of the states lies in shells that aren't named, such as most elements' outer s, or in no orbital, as between the atoms. Most metals' empty p shells aren't projected on, so their neighbours' counts and shares take in part of that weight.", "The d shell of Sc is wide enough to take in part of the neighbours' states, so its weight in the filled states and at the Fermi level can be too high."], "values": {"filled_shells": {"Sc 3d": {"electrons_per_atom": 2.0, "centre_eV": -2.64, "lower_mark_eV": -5.3, "upper_mark_eV": -0.7}, "Ni 3d": {"electrons_per_atom": 8.9, "centre_eV": -2.13, "lower_mark_eV": -3.8, "upper_mark_eV": -0.7}, "Al 3p": {"electrons_per_atom": 2.5, "centre_eV": -3.87, "lower_mark_eV": -6.2, "upper_mark_eV": -1.4}}, "states_at_the_fermi_level_per_eV_per_atom": 0.75, "mean_states_per_eV_per_atom_in_ranges_from_the_fermi_level": {"−1.5 to 0 eV": 1.51, "−0.3 to 0 eV": 0.72, "0 to 0.3 eV": 0.71, "0 to 1.5 eV": 0.49}, "shares_at_the_fermi_level_percent": {"Ni 3d": 68, "Al 3p": 11, "Sc 3d": 8, "the rest": 14}, "states_at_the_fermi_level_per_eV_per_atom_of_its_element": {"Sc 3d": 0.36, "Ni 3d": 0.76, "Al 3p": 0.47}}, "structure": {"cell": {"a": 6.705}, "sites": [["Sc", "4a", 0, 0, 0], ["Ni", "16e", 0.6241, 0.6241, 0.6241], ["Al", "4c", 0.25, 0.25, 0.25]], "relaxed_in": "r²SCAN", "starting_structure": "a calculated one from the Alexandria database"}, "ground_state": {"method": "r²SCAN", "program": "our DFT code", "energy_above_hull_meV_per_atom": 32, "magnetic_order": "none"}, "notes_on_the_results": {"notes": ["Within 1.5 eV of the Fermi level the density of states, per eV and atom and averaged over about 0.1 eV, is highest (2.96) at −1.15 eV. It stays above half of that from −1.38 to −0.73 eV. Within 1.5 eV of the Fermi level it is lowest (0.083) at +1.15 eV."]}, "run_times": {"this_property": ["Our DFT code, r²SCAN single point with density of states (6 atoms, 9×9×9 k-mesh, 17×17×17 k-mesh for the density of states): 22 s on 4 vCPUs (AMD EPYC)."]}}